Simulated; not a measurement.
{"formula": "LaMnRhSi2", "space_group": "I-4m2", "property": "magnetic ground state among collinear orders", "method": {"name": "r²SCAN", "program": "dft", "known_error": "On metals of V to Ni other than oxides and halides in our tests, it told rightly whether a magnet has a net moment or is an antiferromagnet in 82 of 96, made strong magnets' net moments 14% too large on average, and gave moments to 13 of 22 that have no magnetic order. Its competing phases and elements may have used any of our builds. Put on one zero, their energies agreed within 0.13 meV per atom in nine of ten, but about one magnetic run in fifty ended in another state."}, "notes": ["The moments are spins alone, and a site's is that within a sphere whose radius is about 0.4 of its atom's shortest bond.", "Plain r²SCAN's moments in the antiferromagnetic metals that we tested were about right where the measured ones are large, but 1 to 2 μB too high where those are about 2 μB or less. Plain r²SCAN also gives moments, small or large, to many metals that have no magnetic order."], "caution": "Some of these results are doubtful; see the notes after them.", "values": {"magnetic_order": "antiferromagnetic", "kind_of_order_is_decided_in_this_method": true, "net_moment_μB_per_formula_unit": 0.0, "site_moments_μB": {"Mn": [3.39, -3.39], "Si": [0.07, -0.07, 0.0]}, "list_of_orders": [{"order": "the ground state's order (spins opposed in half of the Mn–Mn pairs at 4.15 Å and half at 5.96 Å)", "energy_meV_per_magnetic_atom": -55}, {"order": "parallel spins", "energy_meV_per_magnetic_atom": 0}, {"order": "spins opposed in none of the Mn–Mn pairs at 4.15 Å and all at 5.96 Å", "energy_meV_per_magnetic_atom": 32}, {"order": "spins opposed in all of the Mn–Mn pairs at 4.15 Å and half at 5.96 Å", "energy_meV_per_magnetic_atom": 89}]}, "structure": {"cell": {"a": 4.113, "c": 10.518}, "sites": [["La", "2a", 0, 0, 0], ["Mn", "2c", 0, 0.5, 0.25], ["Rh", "2d", 0, 0.5, 0.75], ["Si", "4e", 0, 0, 0.3786]], "relaxed_in": "r²SCAN", "starting_structure": "a calculated one, made by putting other elements into a structure from the Materials Project or the Crystallography Open Database and relaxing it with the learned potential PET-OMat"}, "ground_state": {"method": "r²SCAN", "program": "dft", "energy_above_hull_meV_per_atom": 0}, "notes_on_the_results": {"notes": ["By their coarse meshes of k-points, the list's energies can be several meV off.", "Spins are opposed in half of the Mn–Mn pairs at 4.11 Å and in all at 5.82 Å. The spins form alternating (101) layers, 3.8 Å apart.", "This is the lowest state found from four collinear starts. The list's distances and energies, per Mn, are from rougher runs with fewer k-points, on the structure relaxed from parallel spins. With the two compared states relaxed and with the full k-points, this state lies 64 meV per Mn below parallel spins.", "In its magnetic order, a distortion shifts atoms by up to 0.01 Å, which is averaged out in the structure that is given."]}}